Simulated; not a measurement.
{"formula": "Sc3Pd4Al2", "space_group": "P-3m1", "property": "Bader charges", "method": {"name": "r²SCAN, with Bader's analysis of the density", "program": "our DFT code", "known_error": "In our tests on over 100 crystals, our DFT code's and VASP's mean charges of an element differed by 0.01 e in the median, and by about 0.3 e at most, in perchlorates, where our DFT code's match a calculation with all the electrons."}, "notes": ["Sites are numbered by element in the order of the structure's list, and are given only where an element's atoms differ by 0.05 e or more.", "A Bader charge is not an oxidation state: in a salt it's usually smaller, and in an alloy it also counts how the atoms share the space.", "Our own script averages the atoms' charges, and gives any maximum of the density on a bond between two like atoms of a non-metal or metalloid to those atoms.", "Electrons between the atoms, as in an electride, count as an atom's unless the density has a maximum there."], "structure": {"cell": {"a": 4.505, "c": 8.529}, "sites": [["Sc", "1a", 0, 0, 0], ["Sc", "2d", "1/3", "2/3", 0.4152], ["Pd", "2c", 0, 0, 0.3282], ["Pd", "2d", "1/3", "2/3", 0.099], ["Al", "2d", "1/3", "2/3", 0.7853]], "relaxed_in": "r²SCAN", "starting_structure": "a calculated one from the Alexandria database"}, "values": {"mean_charges_e": {"Sc": 1.52, "Pd": -1.57, "Al": 0.86}, "charges_of_unlike_sites_e": {"Sc1": 1.64, "Sc2": 1.45, "Pd1": -1.69, "Pd2": -1.44}, "mean_basin_volumes_Å3": {"Sc": 10.9, "Pd": 23.1, "Al": 12.4}}, "ground_state": {"method": "r²SCAN", "program": "our DFT code", "energy_above_hull_meV_per_atom": 66, "magnetic_order": "none"}, "run_times": {"this_property": ["Our DFT code, r²SCAN single point with Bader charges (9 atoms, 726 k-points): 22 s on 4 vCPUs (AMD EPYC)."]}}